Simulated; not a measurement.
{"formula": "Zr3GeAs2", "space_group": "Immm", "property": "optical response and colour of a metal", "method": {"name": "r²SCAN", "program": "dft", "known_error": "In our tests on 21 metals, its reflectance near 633 nm missed the measured one by 4 percentage points in the median, but by 19 to 28 in copper, TiN and AuAl₂, and in an earlier test by 38 in VN."}, "notes": ["The spectrum is that of independent particles, without local fields or spin–orbit coupling. The free electrons' damping isn't calculated, but taken as 0.1 eV. The transitions between bands are smeared by 0.1 eV, and their lifetimes, which would smooth peaks and dips, are left out.", "A reflectance is a flat surface's at normal incidence, and the colour is that of its mirror reflection in daylight. They and ε are means over polarisations. The film is free-standing and has that mean ε, and the sunlight is AM1.5G. The sphere is far smaller than the wavelength, and a value for a range is a mean over photon energy. The dip is the lowest clear local minimum from 390 to 750 nm, and its place is only rough.", "The lowest plasmon is taken as the first energy at which ε₁ rises through zero with an ε₂ under 2, or under 5 if that zero is sharp. The strongest peak of energy loss can lie far higher. Over 8 eV ε₁ often grazes zero, so the plasmon can be many eV wide, and another zero could have counted. Its energy hasn't been tested against measurement."], "structure": {"cell": {"a": 3.859, "b": 5.462, "c": 11.609}, "sites": [["Zr", "2a", 0, 0, 0], ["Zr", "4i", 0, 0, 0.3353], ["Ge", "2d", 0.5, 0, 0.5], ["As", "4j", 0.5, 0, 0.167]], "relaxed_in": "r²SCAN", "starting_structure": "a calculated one from the Alexandria database"}, "values": {"unscreened_plasma_energy_of_free_electrons_eV": 5.14, "least_unscreened_plasma_energy_over_polarisations_eV": 4.96, "polarisation_of_plasmon_and_onset": "none, as they are those of the mean ε", "lowest_plasmon_eV": 18.23, "interband_onset_eV": null, "reflectance_percent": {"450 nm": 47, "550 nm": 44, "633 nm": 40, "650 nm": 40}, "permittivity_at_633_nm": {"ε1": 8.2, "ε2": 13}, "dip_in_reflectance": {"wavelength_nm": 720, "reflectance_percent": 39}, "interband_ε2": {"0.5 eV": 16, "0.75 eV": 11, "1 eV": 9.5, "1.25 eV": 10, "1.5 eV": 11, "2 eV": 13, "3 eV": 14, "5 eV": 10}, "colour_CIELAB": {"L*": 72, "a*": -2, "b*": -3, "C*": 4}, "sunlight_absorbed_by_an_opaque_piece_percent": 50, "daylight_through_a_10_nm_film_percent": 28, "width_of_hyperbolic_range_eV": 0.0, "absorption_of_a_small_sphere_in_water_um2_per_um3": {"400 to 700 nm": 13, "700 to 1350 nm": 9.7}, "mean_interband_ε2_from_800_to_2500_nm": 11}, "ground_state": {"method": "r²SCAN", "program": "dft", "energy_above_hull_meV_per_atom": 30, "magnetic_order": "none"}, "notes_on_the_results": {"notes": ["The free electrons' plasma energy is 5.14 eV (5.1 along a, 5.4 along b and 5.0 along c). The mean ε₁ first rises through zero at 1.32 eV, but with an ε₂ of 12 that is too damped to count as a plasmon. The lowest zero that is sharp, or has little loss, is the plasmon at 18.23 eV.", "Up to 8 eV, the mean ε₂ of the transitions between bands has a local peak of 18 at 2.6 eV. It is already over 1 at 0.3 eV, the lowest energy that is looked at, so no onset is given. A clear window, in which it stays under 1 just above the plasmon, is looked for only where the plasmon lies under 5 eV.", "Between 0.5 and 5 eV, a small sphere of it in water absorbs with its most prominent peak at 1.31 eV, where its cross-section for each volume is 11 μm² per μm³ and ε is −1.1 + 12i for the polarisation that absorbs most. By 5 eV that cross-section has risen further, to 48. The sphere's plasmon needs ε₁ near −3.5 and a small ε₂.", "From 4.53 eV to 4.62 eV, ε₁ is negative for one polarisation and positive for another, and that is the widest of several such stretches. But to count as hyperbolic it has to be larger in size than ε₂ in both, and no such range is 0.05 eV wide. Within that stretch it comes nearest at 4.61 eV, where ε is 0.05 + 12i along a, −0.11 + 12i along b and 0.14 + 12i along c."]}, "run_times": {"this_property": ["r²SCAN single point with independent-particle optics (6 atoms, 480 k-points, 240-point k-mesh for the optics, 93 bands, k·p interpolation between the k-points): 64 s on 4 vCPUs (AMD EPYC)."]}}